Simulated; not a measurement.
{"series": "Ions by the loss of NEt2 from MMe(NEt2), in the gas", "what_changes": "the central atom, M", "about": "These values are gathered from the members' own records, and the series may have further members that aren't given here. A pair of members is compared in the methods that have both. The methods disagree on it if two put it in opposite orders, each by more than any stated margin, and it's otherwise too close to tell if one is within that margin. Signs are counted likewise. A percentage is null where the mean size is within the margin. Agreement between methods doesn't show that they're right.", "quantities": [{"quantity": "the threshold at 0 K of dissociative attachment, with the electron on what is lost, in eV", "methods_and_checks": ["A threshold is the least energy that an electron has to bring for the parts at rest, with no barrier or resonance calculated, and a negative one means that the step gives out energy. Single points in PySCF, in a triple-zeta basis with diffuse functions (quadruple zeta for CCSD(T)), on ωB97X-D3(BJ) structures, with a shared spin–orbit shift and, unless the value is vertical, zero-point energy. A member may never have been made. Each ion has the lowest form that any start reached. Other isomers weren't searched for, and may lie lower. Thresholds of attachment aren't checked against measurements."], "members": [{"member": "e⁻ + ZnMe(NEt2) → ZnMe + NEt2⁻", "ωB97M-V": 2.4, "PBE0-D3(BJ)": 2.33, "r²SCAN-D4": 2.28, "B2GP-PLYP-D3(BJ)": 2.42}, {"member": "e⁻ + BMe(NEt2) → BMe + NEt2⁻", "ωB97M-V": 3.31, "PBE0-D3(BJ)": 3.71, "r²SCAN-D4": 3.68, "B2GP-PLYP-D3(BJ)": 3.52, "CCSD(T)": 3.29}, {"member": "e⁻ + AlMe(NEt2) → AlMe + NEt2⁻", "ωB97M-V": 1.5, "PBE0-D3(BJ)": 1.77, "r²SCAN-D4": 1.84, "B2GP-PLYP-D3(BJ)": 1.73, "CCSD(T)": 1.63}, {"member": "e⁻ + GaMe(NEt2) → GaMe + NEt2⁻", "ωB97M-V": 0.76, "PBE0-D3(BJ)": 0.92, "r²SCAN-D4": 0.94, "B2GP-PLYP-D3(BJ)": 0.94, "CCSD(T)": 0.86}, {"member": "e⁻ + InMe(NEt2) → InMe + NEt2⁻", "ωB97M-V": 0.36, "PBE0-D3(BJ)": 0.43, "r²SCAN-D4": 0.45, "B2GP-PLYP-D3(BJ)": 0.41, "CCSD(T)": 0.36}, {"member": "e⁻ + SiMe(NEt2) → SiMe + NEt2⁻", "ωB97M-V": 3.35, "PBE0-D3(BJ)": 3.24, "r²SCAN-D4": 3.12, "B2GP-PLYP-D3(BJ)": 3.32, "CCSD(T)": 3.31}, {"member": "e⁻ + SeMe(NEt2) → SeMe + NEt2⁻", "ωB97M-V": 1.29, "PBE0-D3(BJ)": 1.34, "r²SCAN-D4": 1.18, "B2GP-PLYP-D3(BJ)": 1.32, "CCSD(T)": 1.33}, {"member": "e⁻ + TeMe(NEt2) → TeMe + NEt2⁻", "ωB97M-V": 0.96, "PBE0-D3(BJ)": 1.01, "r²SCAN-D4": 0.83, "B2GP-PLYP-D3(BJ)": 1.02, "CCSD(T)": 0.99}], "agreement": {"margin": 0.05, "all methods": {"on_each_member's_sign": {"agree": 8, "disagree": 0}, "on_each_pair's_order": {"agree": 26, "disagree": 1, "too_close_to_tell": 1}}, "PBE0-D3(BJ) against ωB97M-V": {"on_each_member's_sign": {"agree": 8, "disagree": 0}, "on_each_pair's_order": {"agree": 27, "disagree": 0, "too_close_to_tell": 1}, "mean_difference": 0.103, "mean_absolute_difference_as_percent_of_the_mean_size": 8.5, "mean_absolute_difference_in_changes_between_members_as_percent_of_their_mean_size": 14.7}, "r²SCAN-D4 against ωB97M-V": {"on_each_member's_sign": {"agree": 8, "disagree": 0}, "on_each_pair's_order": {"agree": 26, "disagree": 1, "too_close_to_tell": 1}, "mean_difference": 0.0487, "mean_absolute_difference_as_percent_of_the_mean_size": 11.3, "mean_absolute_difference_in_changes_between_members_as_percent_of_their_mean_size": 20.0}, "B2GP-PLYP-D3(BJ) against ωB97M-V": {"on_each_member's_sign": {"agree": 8, "disagree": 0}, "on_each_pair's_order": {"agree": 27, "disagree": 0, "too_close_to_tell": 1}, "mean_difference": 0.0937, "mean_absolute_difference_as_percent_of_the_mean_size": 5.8, "mean_absolute_difference_in_changes_between_members_as_percent_of_their_mean_size": 8.5}, "CCSD(T) against ωB97M-V": {"on_each_member's_sign": {"agree": 7, "disagree": 0}, "on_each_pair's_order": {"agree": 20, "disagree": 0, "too_close_to_tell": 1}, "mean_difference": 0.0343, "mean_absolute_difference_as_percent_of_the_mean_size": 3.1, "mean_absolute_difference_in_changes_between_members_as_percent_of_their_mean_size": 5.4}}}, {"quantity": "the threshold at 0 K of dissociative ionisation, in eV", "methods_and_checks": ["A threshold is the least energy that an electron has to bring for the parts at rest, with no barrier or resonance calculated, and a negative one means that the step gives out energy. Single points in PySCF, in a triple-zeta basis with diffuse functions (quadruple zeta for CCSD(T)), on ωB97X-D3(BJ) structures, with a shared spin–orbit shift and, unless the value is vertical, zero-point energy. A member may never have been made. Each ion has the lowest form that any start reached. Other isomers weren't searched for, and may lie lower. The check that follows covers only the members that are marked as within it. On 16 measured thresholds of dissociative ionisation (of halomethanes, three hydrides and three carbonyls), ωB97M-V is off by a mean of 0.25 eV (2.1%), which passes the limit of 3% that was set beforehand, as do its trends."], "members": [{"member": "e⁻ + ZnMe(NEt2) → ZnMe⁺ + NEt2 + 2 e⁻", "ωB97M-V": 10.31, "PBE0-D3(BJ)": 10.21, "r²SCAN-D4": 10.32, "B2GP-PLYP-D3(BJ)": 10.33}, {"member": "e⁻ + BMe(NEt2) → BMe⁺ + NEt2 + 2 e⁻", "ωB97M-V": 12.76, "PBE0-D3(BJ)": 12.82, "r²SCAN-D4": 12.63, "B2GP-PLYP-D3(BJ)": 12.8, "CCSD(T)": 12.89}, {"member": "e⁻ + AlMe(NEt2) → AlMe⁺ + NEt2 + 2 e⁻", "ωB97M-V": 9.9, "PBE0-D3(BJ)": 10.0, "r²SCAN-D4": 9.99, "B2GP-PLYP-D3(BJ)": 10.07, "CCSD(T)": 10.21}, {"member": "e⁻ + GaMe(NEt2) → GaMe⁺ + NEt2 + 2 e⁻", "ωB97M-V": 9.24, "PBE0-D3(BJ)": 9.22, "r²SCAN-D4": 9.27, "B2GP-PLYP-D3(BJ)": 9.37, "CCSD(T)": 9.48}, {"member": "e⁻ + InMe(NEt2) → InMe⁺ + NEt2 + 2 e⁻", "ωB97M-V": 8.42, "PBE0-D3(BJ)": 8.3, "r²SCAN-D4": 8.3, "B2GP-PLYP-D3(BJ)": 8.4, "CCSD(T)": 8.51}, {"member": "e⁻ + SiMe(NEt2) → SiMe⁺ + NEt2 + 2 e⁻", "ωB97M-V": 10.8, "PBE0-D3(BJ)": 10.91, "r²SCAN-D4": 10.89, "B2GP-PLYP-D3(BJ)": 10.94, "CCSD(T)": 11.06}, {"member": "e⁻ + SeMe(NEt2) → SeMe⁺ + NEt2 + 2 e⁻", "ωB97M-V": 10.8, "PBE0-D3(BJ)": 10.72, "r²SCAN-D4": 10.59, "B2GP-PLYP-D3(BJ)": 10.8, "CCSD(T)": 10.92}, {"member": "e⁻ + TeMe(NEt2) → TeMe⁺ + NEt2 + 2 e⁻", "ωB97M-V": 9.99, "PBE0-D3(BJ)": 9.92, "r²SCAN-D4": 9.74, "B2GP-PLYP-D3(BJ)": 9.99, "CCSD(T)": 10.06}], "agreement": {"margin": 0.05, "all methods": {"on_each_member's_sign": {"agree": 8, "disagree": 0}, "on_each_pair's_order": {"agree": 26, "disagree": 1, "too_close_to_tell": 1}}, "PBE0-D3(BJ) against ωB97M-V": {"on_each_member's_sign": {"agree": 8, "disagree": 0}, "on_each_pair's_order": {"agree": 26, "disagree": 1, "too_close_to_tell": 1}, "mean_difference": -0.015, "mean_absolute_difference_as_percent_of_the_mean_size": 0.8, "mean_absolute_difference_in_changes_between_members_as_percent_of_their_mean_size": 7.5}, "r²SCAN-D4 against ωB97M-V": {"on_each_member's_sign": {"agree": 8, "disagree": 0}, "on_each_pair's_order": {"agree": 26, "disagree": 1, "too_close_to_tell": 1}, "mean_difference": -0.0613, "mean_absolute_difference_as_percent_of_the_mean_size": 1.1, "mean_absolute_difference_in_changes_between_members_as_percent_of_their_mean_size": 10.9}, "B2GP-PLYP-D3(BJ) against ωB97M-V": {"on_each_member's_sign": {"agree": 8, "disagree": 0}, "on_each_pair's_order": {"agree": 26, "disagree": 1, "too_close_to_tell": 1}, "mean_difference": 0.06, "mean_absolute_difference_as_percent_of_the_mean_size": 0.6, "mean_absolute_difference_in_changes_between_members_as_percent_of_their_mean_size": 5.9}, "CCSD(T) against ωB97M-V": {"on_each_member's_sign": {"agree": 7, "disagree": 0}, "on_each_pair's_order": {"agree": 19, "disagree": 1, "too_close_to_tell": 1}, "mean_difference": 0.174, "mean_absolute_difference_as_percent_of_the_mean_size": 1.7, "mean_absolute_difference_in_changes_between_members_as_percent_of_their_mean_size": 6.9}}}, {"quantity": "the threshold at 0 K of dissociative attachment, with the electron on what remains, in eV", "methods_and_checks": ["A threshold is the least energy that an electron has to bring for the parts at rest, with no barrier or resonance calculated, and a negative one means that the step gives out energy. Single points in PySCF, in a triple-zeta basis with diffuse functions (quadruple zeta for CCSD(T)), on ωB97X-D3(BJ) structures, with a shared spin–orbit shift and, unless the value is vertical, zero-point energy. A member may never have been made. Each ion has the lowest form that any start reached. Other isomers weren't searched for, and may lie lower. Thresholds of attachment aren't checked against measurements."], "members": [{"member": "e⁻ + ZnMe(NEt2) → ZnMe⁻ + NEt2", "ωB97M-V": 2.25, "PBE0-D3(BJ)": 2.16, "r²SCAN-D4": 2.15, "B2GP-PLYP-D3(BJ)": 2.33}, {"member": "e⁻ + InMe(NEt2) → InMe⁻ + NEt2", "ωB97M-V": 0.91, "PBE0-D3(BJ)": 0.79, "r²SCAN-D4": 0.75, "B2GP-PLYP-D3(BJ)": 0.97, "CCSD(T)": 0.94}, {"member": "e⁻ + SiMe(NEt2) → SiMe⁻ + NEt2", "ωB97M-V": 3.31, "PBE0-D3(BJ)": 2.92, "r²SCAN-D4": 2.72, "B2GP-PLYP-D3(BJ)": 3.24, "CCSD(T)": 3.21}, {"member": "e⁻ + SeMe(NEt2) → SeMe⁻ + NEt2", "ωB97M-V": 0.3, "PBE0-D3(BJ)": 0.28, "r²SCAN-D4": 0.12, "B2GP-PLYP-D3(BJ)": 0.34, "CCSD(T)": 0.34}, {"member": "e⁻ + TeMe(NEt2) → TeMe⁻ + NEt2", "ωB97M-V": 0.01, "PBE0-D3(BJ)": -0.01, "r²SCAN-D4": -0.18, "B2GP-PLYP-D3(BJ)": 0.09, "CCSD(T)": 0.06}], "agreement": {"margin": 0.05, "all methods": {"on_each_member's_sign": {"agree": 4, "disagree": 1}, "on_each_pair's_order": {"agree": 10, "disagree": 0}}, "PBE0-D3(BJ) against ωB97M-V": {"on_each_member's_sign": {"agree": 4, "disagree": 0, "too_close_to_tell": 1}, "on_each_pair's_order": {"agree": 10, "disagree": 0}, "mean_difference": -0.128, "mean_absolute_difference_as_percent_of_the_mean_size": 9.4, "mean_absolute_difference_in_changes_between_members_as_percent_of_their_mean_size": 9.8}, "r²SCAN-D4 against ωB97M-V": {"on_each_member's_sign": {"agree": 4, "disagree": 0, "too_close_to_tell": 1}, "on_each_pair's_order": {"agree": 10, "disagree": 0}, "mean_difference": -0.244, "mean_absolute_difference_as_percent_of_the_mean_size": 18.0, "mean_absolute_difference_in_changes_between_members_as_percent_of_their_mean_size": 11.8}, "B2GP-PLYP-D3(BJ) against ωB97M-V": {"on_each_member's_sign": {"agree": 4, "disagree": 0, "too_close_to_tell": 1}, "on_each_pair's_order": {"agree": 10, "disagree": 0}, "mean_difference": 0.038, "mean_absolute_difference_as_percent_of_the_mean_size": 4.9, "mean_absolute_difference_in_changes_between_members_as_percent_of_their_mean_size": 4.0}, "CCSD(T) against ωB97M-V": {"on_each_member's_sign": {"agree": 3, "disagree": 0, "too_close_to_tell": 1}, "on_each_pair's_order": {"agree": 6, "disagree": 0}, "mean_difference": 0.005, "mean_absolute_difference_as_percent_of_the_mean_size": 4.9, "mean_absolute_difference_in_changes_between_members_as_percent_of_their_mean_size": 4.4}}}]}